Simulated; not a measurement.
{"formula": "NbON", "space_group": "P2_1/c", "property": "large polarons", "method": {"name": "r²SCAN, by Fröhlich's model and Feynman's solution of it, from the band masses, the Born charges and the vibrations at Γ", "program": "dft", "known_error": "In our tests on six simple semiconductors and halides, the electrons' coupling lay within 20% of the value that follows from measurements in five (listed by Devreese, arXiv:cond-mat/0004497) and was half of it in CuCl (whose measured phonon we took from memory), and holes, edges of d or f bands and compounds of Pb, Bi or Po weren't tested."}, "notes": ["Masses are in electron masses, at the polar phonons' energy from each band edge, and α is the Fröhlich coupling. The model leaves out short-range forces, which can trap a carrier whatever its α.", "Here k is in the reciprocal vectors of the cell that is given.", "The remaining notes are on the crystal's structure and ground state.", "The gap in r²SCAN is typically 20 to 30% too narrow, by our tests."], "values": {"electron_frohlich_coupling": 1.03, "electron_polaron_binding_meV": 91, "electron_polaron_mass_m_e": 1.8, "hole_frohlich_coupling": 1.21, "hole_polaron_binding_meV": 107, "hole_polaron_mass_m_e": 2.2, "mean_longitudinal_polar_phonon_meV": 87}, "structure": {"cell": {"a": 4.982, "b": 5.04, "c": 5.197, "beta": 99.72}, "sites": [["Nb", "4e", 0.2074, 0.0483, 0.2804], ["O", "4e", 0.4394, 0.1782, 0.6503], ["N", "4e", 0.0547, 0.7451, 0.5253]], "relaxed_in": "r²SCAN", "starting_structure": "a measured one from the Crystallography Open Database"}, "ground_state": {"method": "r²SCAN", "program": "dft", "energy_above_hull_meV_per_atom": 0, "magnetic_order": "none"}, "notes_on_the_results": {"notes": ["ε∞ is 9.39 and ε₀ is 29.8, and 1/ε∞ − 1/ε₀, as a mean over directions, is 0.0725. The longitudinal polar modes that screen most lie at about 93 meV.", "Electrons, at the zone-boundary point k = (0.5, 0, 0): the conductivity mass is 1.5, and α uses ⟨√m⟩² = 1.3. Summed over the polar modes, α is 1.03, and with a mean phonon of 87 meV the length √(ħ/2mω) is 5.9 Å. That is only a few atomic spacings, so the model's values are rough. The polaron is bound by 91.0 meV, and its mass is 1.8. Another valley at Γ, 0.10 eV further from the gap, is left out.", "Holes, at a point near k = (0, 0.31, 0): the conductivity mass is 1.6, and α uses ⟨√m⟩² = 1.8. Summed over the polar modes, α is 1.21, and with a mean phonon of 87 meV the length √(ħ/2mω) is 5.0 Å. That is only a few atomic spacings, so the model's values are rough. The polaron is bound by 107 meV, and its mass is 2.2. With the band's anisotropy, the coupling adds to the polaron's mass, to first order, as α = 1.57 would in a round band. By direction and band, the masses run from about 0.73 to 12 or more, so one mass stands for them only roughly. The band is no ellipsoid, and by a rough estimate its warping could change the polaron's mass by a tenth to a fifth. Another valley at a point near k = (0.26, 0, 0.26), 0.12 eV further from the gap, is left out.", "Each band within 0.12 eV of an edge is calculated out to 0.4 Å⁻¹ from it, and interpolated smoothly between the calculated directions. The conductivity mass is from the carriers' mean squared speed in those bands, by Boltzmann's weights. Their kT is set to two fifths of the phonons' energy, so that a parabolic band's current would be carried at that energy.", "For the coupling and the range of masses, a band is taken as a parabola in each direction, which understates α and the polaron's mass where it flattens further out. Where it doesn't reach the phonons' energy, the parabola is fitted where it comes nearest to that, and is rough. In the coupling, a split-off band counts by its Boltzmann factor at 300 K, or is left out if it's over 0.04 eV away and flat in some direction. A polaron's mass is the conductivity mass times the factor that Feynman's whole solution gives for the ellipsoid that best fits its band."]}, "run_times": {"this_property": ["r²SCAN DFPT Γ-point phonons, permittivity and Born charges with their ground state (12 atoms, 120 k-points, further k-points of its own for the field's response): 26 s on 16 vCPUs (AMD EPYC).", "r²SCAN single point with band energies, 11 runs (12 atoms, 80 k-points): from 6 s to 38 s (both of those: bands at 8 k-points) on 4 vCPUs, summing to 2.1 min.", "r²SCAN single point with band energies (12 atoms, 80 k-points, bands at 196 k-points): 7 s on 16 vCPUs (AMD EPYC).", "Together these used 17 vCPU-minutes."]}}